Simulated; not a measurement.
{"formula": "Ca7Ga3N2", "space_group": "Cmmm", "property": "Bader charges", "method": {"name": "r²SCAN, with Bader's analysis of the density", "program": "our DFT code", "known_error": "In our tests on over 100 crystals, our DFT code's and VASP's mean charges of an element differed by 0.01 e in the median, and by about 0.3 e at most, in perchlorates, where our DFT code's match a calculation with all the electrons."}, "notes": ["Sites are numbered by element in the order of the structure's list, and are given only where an element's atoms differ by 0.05 e or more.", "A Bader charge is not an oxidation state: in a salt it's usually smaller, and in an alloy it also counts how the atoms share the space.", "Our own script averages the atoms' charges, and gives any maximum of the density on a bond between two like atoms of a non-metal or metalloid to those atoms.", "Electrons between the atoms, as in an electride, count as an atom's unless the density has a maximum there."], "values": {"mean_charges_e": {"Ca": 1.33, "Ga": -1.72, "N": -2.07}, "charges_of_unlike_sites_e": {"Ga1": -2.23, "Ga2": -1.47}, "mean_basin_volumes_Å3": {"Ca": 15.2, "Ga": 43.4, "N": 20.0}}, "structure": {"cell": {"a": 4.761, "b": 24.088, "c": 4.824}, "sites": [["Ca", "2a", 0, 0, 0], ["Ca", "4i", 0, 0.1993, 0], ["Ca", "4i", 0, 0.3988, 0], ["Ca", "4j", 0, 0.1002, 0.5], ["Ga", "2c", 0.5, 0, 0.5], ["Ga", "4j", 0, 0.2843, 0.5], ["N", "4i", 0, 0.1036, 0]], "relaxed_in": "r²SCAN", "starting_structure": "a calculated one, made by putting other elements into a structure from the Materials Project or the Crystallography Open Database and relaxing it with the learned potential PET-OMat"}, "ground_state": {"method": "r²SCAN", "program": "our DFT code", "energy_above_hull_meV_per_atom": 19, "magnetic_order": "none"}, "run_times": {"this_property": ["Our DFT code, r²SCAN single point with Bader charges (12 atoms, 384 k-points): 13 s on 16 vCPUs (AMD EPYC)."]}}